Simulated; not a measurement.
{"formula": "Ba2IrTaO6", "space_group": "Fm-3m", "property": "band gap", "method": {"name": "HSE06, without phonons or spin–orbit coupling, but for the values that name the coupling", "program": "dft", "known_error": "We have no test on such crystals, and in our tests on nine compounds of Pd, Pt or Ir without moments, none an oxide, fluoride or chloride, HSE06 missed the measured gap by 0.3 eV on average, either way."}, "notes": ["If this gap lies between the filled and the empty d levels of Ir, excitations within that shell can absorb light far below it.", "The change that spin–orbit coupling makes to the gap is from HSE06 made self-consistent with it."], "structure": {"cell": {"a": 8.116}, "sites": [["Ba", "8c", 0.25, 0.25, 0.25], ["Ir", "4a", 0, 0, 0], ["Ta", "4b", 0.5, 0.5, 0.5], ["O", "24e", 0.255, 0, 0]], "relaxed_in": "r²SCAN", "starting_structure": "a calculated one from the Alexandria database"}, "values": {"band_gap_eV": 3.26, "gap_type": "direct", "valence_top_at": "X", "conduction_bottom_at": "X", "least_direct_gap_eV": 3.26, "band_gap_with_spin_orbit_eV": 3.12, "gap_type_with_spin_orbit": "indirect", "least_direct_gap_with_spin_orbit_eV": 3.17}, "ground_state": {"method": "r²SCAN", "program": "dft", "energy_above_hull_meV_per_atom": 16, "band_gap_eV": 1.92, "band_gap_with_spin_orbit_eV": 1.8, "magnetic_order": "none"}, "notes_on_the_results": {"notes": ["The conduction bands are as low at Γ, to within 0.01 eV."]}, "run_times": {"this_property": ["HSE06 single point (10 atoms, 4×4×4 k-mesh): 10 s on 16 vCPUs (AMD EPYC).", "HSE06 single point with band energies (10 atoms, 3×3×3 k-mesh, bands at 1 k-point): 11 s on 16 vCPUs (AMD EPYC).", "HSE06+SOC single point with band energies (10 atoms, 3×3×3 k-mesh, bands at 1 k-point): 39 s on 16 vCPUs (AMD EPYC).", "Together these used 16 vCPU-minutes."]}}